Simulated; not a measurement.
{"formula": "TbZnSn", "space_group": "P6_3/mmc", "property": "surface energy and work function", "of": {"face": "(1 0 -1 4)", "termination": "Zn, with Sn at 0.29 Å beneath it as cut"}, "method": {"name": "r²SCAN on a slab", "program": "our DFT code", "known_error": "In our r²SCAN tests, work functions were 0.2 eV too low on average and up to 0.7 (37 faces of 16 crystals), and five elements' mean surface energies within 21% of measurement; compounds' are untested."}, "notes": ["The surface stress is rough: in our test on one face of a metal, it went from 0.8 to 1.9 N/m with the mesh and the thickness.", "The cut breaks 12.1 Tb–Sn (3.17 to 3.37 Å), 12.1 Tb–Zn (2.95 to 3.65 Å), 4.0 Zn–Sn (2.68 Å) and 2.0 Zn–Zn (2.86 Å) bonds per nm², for the two new faces together.", "The slab is bare and stoichiometric. A learned potential (PET-OMat) chose its cut and starting positions, from which r²SCAN relaxed it. A reconstruction may have been missed, and no other thickness was tried.", "The values leave out spin–orbit coupling.", "The remaining notes are on the crystal's structure and ground state.", "Tb is calculated as trivalent, with its 4f electrons held in the core, so their moment and levels are left out. Its PAW file is pslibrary's, regenerated with an added f projector that was set by agreement with VASP.", "The ground state's values with spin–orbit coupling are our DFT code's without it, plus the changes that VASP finds in r²SCAN, since our DFT code can't add it with our PAW files that hold 4f electrons in the core."], "caution": "Some of these results are doubtful; see the notes after them.", "structure": {"cell": {"a": 4.46, "c": 16.099}, "sites": [["Tb", "2a", 0, 0, 0], ["Tb", "2b", 0, 0, 0.25], ["Zn", "4f", "1/3", "2/3", 0.161], ["Sn", "4f", "1/3", "2/3", 0.6146]], "relaxed_in": "r²SCAN", "starting_structure": "a calculated one from the Materials Project", "slab": {"atoms": 48, "thickness_A": 11.1, "surface_cell": {"a": 4.46, "b": 22.31, "gamma": 90.0}}}, "values": {"surface_energy_J_per_m2": 1.07, "work_function_eV": 4.15, "tensile_surface_stress_averaged_over_directions_N_per_m": 1.2, "outer_atoms_move_out_from_slab_middle_A": {"Zn": -0.54}}, "ground_state": {"method": "r²SCAN", "program": "our DFT code", "energy_above_hull_meV_per_atom": 0, "magnetic_order_without_4f_moments": "none"}, "notes_on_the_results": {"notes": ["Relaxing moves Zn atoms by up to 1.2 Å, so the values are of a face that has rearranged, and may no longer end as it was cut."]}, "run_times": {"this_property": ["The learned potential PET-OMat, first guess at the structure, which DFT may not use (12 atoms): 7 s on 4 vCPUs (Intel Xeon).", "The learned potential PET-OMat, screening and relaxations of candidate slabs, 3 runs (at most 112 atoms): from 33 s (1 face) to 4.7 min (14 faces) on 16 vCPUs (AMD EPYC), summing to 6.0 min.", "Our DFT code, r²SCAN relaxation in a fixed cell, 5 runs (cell with vacuum): from 15 s (12 atoms, 81 k-points, 5 steps) to 1.8 min (36 atoms, 27 k-points, 8 steps) on 16 vCPUs (AMD EPYC), summing to 5.2 min.", "Our DFT code, r²SCAN single point, 8 runs: from 9 s (12 atoms, 845 k-points) to 76 s (48 atoms, 39 k-points, cell with vacuum) on 16 vCPUs (AMD EPYC), summing to 6.1 min.", "Our DFT code, r²SCAN single point (12 atoms, 169 k-points, cell with vacuum): 38 s on 4 vCPUs (AMD EPYC).", "Together these used 4.7 vCPU-hours.", "These runs were for 5 cuts of its faces together."]}}